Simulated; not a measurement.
{"material": "Al0.75Sc0.25N with Hf on 18.8% of the cation sites and compensating vacancies on 6.25% of the cation sites, stress-free", "series": ["Wurtzites with 9 Hf on cation sites and 3 cation vacancies, in a cell of 48 formula units, stress-free: the host changes", "Al0.75Sc0.25N with 3n Hf on cation sites and n cation vacancies, in a cell of 48 formula units, stress-free: the number n changes", "Al0.75Sc0.25N with 9 X on cation sites and 3 cation vacancies, in a cell of 48 formula units, stress-free: the element X changes"], "method": "Plane-wave PAW DFT in our DFT code, with static nuclei, in a neutral periodic cell of 48 formula units, Al24Sc12Hf9N48. Structures were searched with the learned potential PET-MAD, which also proposed the steps, and relaxed on r²SCAN+rVV10's forces at the k-point (¼, ¼, ¼). Values in r²SCAN, PBEsol and LDA are each relaxed again in that functional, on its own lattice, and HSE06's are single points on the r²SCAN+rVV10 structures. Energies, gaps and charges are taken on four k-points that include Γ, after a search for lower electronic states, which also tries spin in the main method, and in the others if the gap is narrow. A gap is between the last filled and the first empty level there, a defect's included. The smooth cutoff is centred at 570 eV, or 510 eV in HSE06. The cell's size and c/a are free, and it keeps its hexagonal shape. The cations are in one fixed quasi-random arrangement. Coordinations are Hoppe's effective ones, with their weighted bond lengths. The dopants' and vacancies' sites aren't searched again in the reversed state, so it can differ in energy.", "known_errors": ["The checks against measurements give mean differences, for r²SCAN+rVV10 unless another method is named. Our marks were set beforehand. A value's is in brackets, and changes between compositions or stresses have to be within 50% of their size, with 80% going the right way.", "The polarisation, against the remanent one of AlScN, AlBN, AlYN, AlGdN, GaScN and ZnMgO films: 7% off on 15 values (mark 10%); the changes are 37% off; 6 of 6 go the right way. This met our marks.", "The steepest slope of a uniform reversal's energy against its polarisation, in stress-free cells, against alloy films' coercive fields: 4.0 times as large on 9 values (mark 50%). This missed our marks. In clamped AlScN it's 6 times. Films switch by nuclei and moving walls.", "That slope's relative changes, against those of coercive fields: the changes are 39% off; 12 of 14 go the right way. This met our marks.", "Barriers have no measured values. Other dopants weren't checked, nor the effects of vacancies.", "VASP's r²SCAN+rVV10 differs by 1% on 6 barriers (of 228 meV per formula unit on average).", "In undoped crystals, on 24 barriers (of 409 meV per formula unit on average), the differences from the RPA are 3% for r²SCAN+rVV10, 4% for r²SCAN, 8% for PBEsol, 4% for LDA and 2% for HSE06.", "The free path is searched twice, the second time harder, and the lower sound one is kept. ", "Our DFT code warns that the Berry phases' mesh is coarse, but 2×2×4 k-points changed 7 polarisations by 0.2% at most.", "Another quasi-random arrangement of the dopants changed 12 uniform barriers by 4% on average, and 19 meV per formula unit at most."], "starting_state": {"r²SCAN+rVV10": {"a_A": 3.425, "c_A": 4.618, "c_over_a": 1.348, "mean_u": 0.4531, "least_and_most_buckling_of_a_column_A": [-0.11, 0.43], "volume_per_cation_site_A3": 23.46, "by_element": {"Al": {"coordination": 3.9, "bond_A": 1.92, "bader_charge_e": 2.5}, "Hf": {"coordination": 4.6, "bond_A": 2.094, "bader_charge_e": 2.37}, "Sc": {"coordination": 4.4, "bond_A": 2.114, "bader_charge_e": 1.89}, "N": {"coordination": 3.7, "bond_A": 1.988, "bader_charge_e": -2.17}}}, "gap_eV": {"r²SCAN+rVV10": 2.29, "HSE06": 3.08}}, "uniform_reversal": {"by the layered hexagonal structure": {"motion": "Each buckled layer flattens, and buckles the other way.", "no_band_to_a_reversed_state": "In r²SCAN+rVV10 the reversed state had 4 of its 24 columns turn back. It ended with a mean buckling of 0.13 Å the reversed way, 9 columns flat, and its atoms 0.17 Å rms sideways from their sites."}}, "notes_on_the_results": {"doubts": ["In PBEsol, the wurtzite phase flattened into the non-polar layered structure. It ended with a mean buckling of 0.11 Å, 12 columns flat, and its atoms 0.15 Å rms sideways from their sites.", "In LDA, the wurtzite phase had 1 of its 24 columns turn over. It ended with a mean buckling of 0.1 Å, 12 columns flat, and its atoms 0.15 Å rms sideways from their sites."]}, "run_times": ["one route's r²SCAN+rVV10 relaxations and elastic bands in our DFT code, with starts and steps from PET-MAD (93 atoms): 331 s on 8 vCPUs (AMD EPYC).", "r²SCAN+rVV10 single points in our DFT code, with a search for lower electronic states and Bader charges (93 atoms): 356 s on 16 vCPUs (AMD EPYC).", "the phases, bands and saddle relaxed again in r²SCAN, in our DFT code, with steps from PET-MAD (93 atoms): 271 s on 8 vCPUs (AMD EPYC).", "r²SCAN single points in our DFT code, with a search for lower electronic states (93 atoms): 191 s on 16 vCPUs (AMD EPYC).", "the phases, bands and saddle relaxed again in PBEsol, in our DFT code, with steps from PET-MAD (93 atoms): 250 s on 8 vCPUs (AMD EPYC).", "PBEsol single points in our DFT code, with a search for lower electronic states (93 atoms): 36 s on 16 vCPUs (AMD EPYC).", "the phases, bands and saddle relaxed again in LDA, in our DFT code, with steps from PET-MAD (93 atoms): 258 s on 8 vCPUs (AMD EPYC).", "LDA single points in our DFT code, with a search for lower electronic states (93 atoms): 84 s on 16 vCPUs (AMD EPYC).", "HSE06 single points in our DFT code, with a search for lower electronic states (93 atoms): 51 s on one H200."]}